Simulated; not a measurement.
{"formula": "Rh6Zn5As", "space_group": "Immm", "property": "orbital make-up of the electronic states", "method": {"name": "r²SCAN, with Löwdin's projections of the states", "program": "our DFT code", "known_error": "In our tests on 61 crystals, our DFT code and VASP agreed within 0.05 eV on a centre and 1 point on a share nine times in ten, but another choice of orbitals often changes a share by 10 to 60% of itself, and typically moves a centre by 0.1 eV, or by 0.3 for an early metal's d and 0.7 for a metal's p."}, "notes": ["Our DFT code projects the states on free atoms' orbitals, made orthogonal by Löwdin's method, and our own script averages over energy, so counts and shares are approximate.", "A shell's centre is the mean energy of the middle 80% of its filled states, over all its element's atoms, and its marks are the means around their 10% and 90% points. Its count includes its share of the bonds, so a formally empty shell has one too.", "In our tests against measurement (in arXiv:1505.05245 and arXiv:2007.11150), r²SCAN put the d states of Zn and Cd 1.6 to 3.2 eV too high.", "Energies are from the Fermi level, and states are counted down to −12 eV, or −17 for Zn 3d, As 4s and As 4p. A shell may have gaps between its marks, so its centre is a mean and needn't be a level. Weight in a distant band can pull a mark far out, and the centre too.", "Densities of states are of both spins, and are converged to about 5%, except beside narrow peaks and in dips. Those at the Fermi level are averaged over about 0.1 eV, so beside a steep edge they take in its tail.", "The rest of the states lies in shells that aren't named, such as most elements' outer s, or in no orbital, as between the atoms. Most metals' empty p shells aren't projected on, so their neighbours' counts and shares take in part of that weight."], "values": {"filled_shells": {"Rh 4d": {"electrons_per_atom": 8.6, "centre_eV": -2.38, "lower_mark_eV": -5.2, "upper_mark_eV": -0.8}, "Zn 3d": {"electrons_per_atom": 10.0, "centre_eV": -7.04, "lower_mark_eV": -7.4, "upper_mark_eV": -6.1}, "As 4s": {"electrons_per_atom": 1.5, "centre_eV": -12.71, "lower_mark_eV": -13.2, "upper_mark_eV": -6.9}, "As 4p": {"electrons_per_atom": 3.4, "centre_eV": -5.46, "lower_mark_eV": -7.6, "upper_mark_eV": -2.0}}, "states_at_the_fermi_level_per_eV_per_atom": 0.29, "mean_states_per_eV_per_atom_in_ranges_from_the_fermi_level": {"−1.5 to 0 eV": 1.0, "−0.3 to 0 eV": 0.33, "0 to 0.3 eV": 0.27, "0 to 1.5 eV": 0.33}, "shares_at_the_fermi_level_percent": {"Rh 4d": 76, "As 4p": 4, "Zn 3d": 2, "As 4s": 1, "the rest": 18}, "states_at_the_fermi_level_per_eV_per_atom_of_its_element": {"Rh 4d": 0.44, "Zn 3d": 0.012, "As 4s": 0.024, "As 4p": 0.15}}, "structure": {"cell": {"a": 4.223, "b": 6.005, "c": 12.654}, "sites": [["Rh", "4g", 0, 0.2628, 0], ["Rh", "8l", 0, 0.2422, 0.3392], ["Zn", "2b", 0, 0.5, 0.5], ["Zn", "4i", 0, 0, 0.1656], ["Zn", "4j", 0.5, 0, 0.3213], ["As", "2c", 0.5, 0.5, 0]], "relaxed_in": "r²SCAN", "starting_structure": "a calculated one from the Alexandria database"}, "ground_state": {"method": "r²SCAN", "program": "our DFT code", "energy_above_hull_meV_per_atom": 0, "magnetic_order": "none"}, "notes_on_the_results": {"notes": ["Within 1.5 eV of the Fermi level the density of states, per eV and atom and averaged over about 0.1 eV, is highest (1.60) at −0.90 eV. It stays above half of that from −2.63 to −0.63 eV, which reaches beyond those 1.5 eV. Within 1.5 eV of the Fermi level it is lowest (0.18) at +0.55 eV."]}, "run_times": {"this_property": ["Our DFT code, r²SCAN single point with density of states (12 atoms, 9×9×9 k-mesh, 16×16×16 k-mesh for the density of states): 55 s on 16 vCPUs (AMD EPYC)."]}}